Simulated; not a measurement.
{"formula": "KLiBeF4", "space_group": "P6_3", "property": "electronic permittivity and Born charges", "method": {"name": "HSE06 perturbation theory, with the ions held, on the structure from r²SCAN", "program": "dft", "known_error": "In our tests of HSE06 on 19 crystals without moments, the electronic permittivity was typically 2% from the measured one, and at worst 35% too low."}, "notes": ["The indices and the reflectance, at normal incidence, hold well below the gap and above the vibrations, and the polarisability is by Clausius and Mossotti's relation. A single permittivity is a mean over directions, and the single index and the reflectance follow from the mean electronic permittivity. The principal indices are listed lowest first, and the birefringence is their spread.", "Tensors have x along a and y in the plane of a and b, and a Born tensor is that of the atom at its site's listed position, with a row for each direction of the field. An element's sites are numbered in the structure's order.", "The structure's stability wasn't tested in HSE06.", "The remaining notes are on the crystal's structure and ground state.", "The gap of a halide in r²SCAN is typically 25 to 35% too narrow, by our tests."], "values": {"electronic_permittivity": 1.76, "refractive_index": 1.33, "principal_refractive_indices": [1.326, 1.326, 1.33], "birefringence": 0.004, "reflectance_below_the_gap": 0.02, "electronic_polarisability_Å3_per_formula_unit": 4.53, "electronic_permittivity_tensor": [[1.76, 0, 0], [0, 1.76, 0], [0, 0, 1.77]], "born_charges_e": [{"site": "K", "mean": 1.16, "tensor": [[1.11, -0.01, 0], [0.01, 1.11, 0], [0, 0, 1.25]]}, {"site": "Li", "mean": 1.0, "tensor": [[1.02, 0.02, 0], [-0.02, 1.02, 0], [0, 0, 0.97]]}, {"site": "Be", "mean": 1.73, "tensor": [[1.75, 0, 0], [0, 1.75, 0], [0, 0, 1.68]]}, {"site": "F1", "mean": -0.98, "tensor": [[-0.81, 0, 0], [0, -0.81, 0], [0, 0, -1.33]]}, {"site": "F2", "mean": -0.97, "tensor": [[-1.2, -0.03, -0.16], [-0.02, -0.85, -0.03], [-0.17, -0.04, -0.86]]}]}, "structure": {"cell": {"a": 5.016, "c": 8.602}, "sites": [["K", "2a", 0, 0, 0], ["Li", "2b", "1/3", "2/3", 0.1949], ["Be", "2b", "1/3", "2/3", 0.8028], ["F", "2b", "1/3", "2/3", 0.9832], ["F", "6c", 0.0395, 0.6654, 0.7472]], "relaxed_in": "r²SCAN", "starting_structure": "a calculated one from the Materials Project"}, "ground_state": {"method": "r²SCAN", "program": "dft", "energy_above_hull_meV_per_atom": 0, "magnetic_order": "none"}, "run_times": {"this_property": ["HSE06 single point (14 atoms, 18 k-points): 9 s on 16 vCPUs (AMD EPYC).", "HSE06 DFPT permittivity and Born charges with their ground state (14 atoms, 18 k-points, further k-points of its own for the field's response): 29 s on 16 vCPUs (AMD EPYC).", "Together these used 10 vCPU-minutes."]}}